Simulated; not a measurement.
{"formula": "Cs2CaBr4", "space_group": "I4/mmm", "property": "electric field gradients and quadrupole couplings", "method": {"name": "r²SCAN+rVV10", "program": "dft", "known_error": "In our tests on 74 crystals, 83 quadrupole couplings of various elements lay typically 10% from the measured ones, and within 25% four times in five, though small ones can be far off."}, "notes": ["The gradients are for atoms at rest. Vzz is the tensor's principal value of largest size. A coupling is the size of eQVzz/h, for the isotope's tabulated quadrupole moment Q (Stone, IAEA, INDC(NDS)-0833, 2021). A site's number counts its element's sites in the structure's order.", "The remaining notes are on the crystal's structure and ground state.", "The gap of a halide in r²SCAN+rVV10 is typically 25 to 35% too narrow, by our tests."], "structure": {"cell": {"a": 5.612, "c": 17.906}, "sites": [["Cs", "4e", 0, 0, 0.3584], ["Ca", "2a", 0, 0, 0], ["Br", "4c", 0, 0.5, 0], ["Br", "4e", 0, 0, 0.1605]], "relaxed_in": "r²SCAN+rVV10", "starting_structure": "a calculated one from the Materials Project"}, "values": {"sites": {"Cs": {"Vzz_1e21_V_per_m2": -2.14, "asymmetry": 0.0, "isotope": "133Cs", "quadrupole_coupling_size_MHz": 0.178, "highest_NQR_line_MHz": 0.038}, "Ca": {"Vzz_1e21_V_per_m2": -0.4, "asymmetry": 0.0, "isotope": "43Ca", "quadrupole_coupling_size_MHz": 0.394, "highest_NQR_line_MHz": 0.085}, "Br1": {"Vzz_1e21_V_per_m2": 6.71, "asymmetry": 0.37, "Vzz_axis": "at right angles to c (towards a neighbouring Ca)", "isotope": "79Br", "quadrupole_coupling_size_MHz": 50.1, "highest_NQR_line_MHz": 25.6}, "Br2": {"Vzz_1e21_V_per_m2": 3.4, "asymmetry": 0.0, "Vzz_axis": "along c (towards a neighbouring Ca)", "isotope": "79Br", "quadrupole_coupling_size_MHz": 25.4, "highest_NQR_line_MHz": 12.7}}}, "ground_state": {"method": "r²SCAN+rVV10", "program": "dft", "energy_above_hull_meV_per_atom": 8, "magnetic_order": "none"}, "notes_on_the_results": {"notes": ["By Löwdin's projections, Br1's p orbital along the axis of Vzz holds 1.78 electrons, and the two across it 1.83 each on average; Br2's p orbital along the axis of Vzz holds 1.80 electrons, and the two across it 1.85 each on average. These counts move charge from anions to cations, so they compare only between sites with like neighbours, and to about 0.03 electron. In our tests an imbalance of under 0.2 electron followed the gradient poorly."]}, "run_times": {"this_property": ["r²SCAN+rVV10 single point with electric field gradients (7 atoms, 147 k-points): 18 s on 4 vCPUs (Intel Xeon).", "r²SCAN+rVV10 single point (7 atoms, 147 k-points): 20 s on 4 vCPUs (Intel Xeon).", "Together these used 2.5 vCPU-minutes."]}}